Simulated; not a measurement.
{"formula": "BaSrSn", "space_group": "Pnma", "property": "large polarons", "method": {"name": "r²SCAN, by Fröhlich's model and Feynman's solution of it, from the band masses, the Born charges and the vibrations at Γ", "program": "dft", "known_error": "In our tests on six simple semiconductors and halides, the electrons' coupling lay within 20% of the value that follows from measurements in five (listed by Devreese, arXiv:cond-mat/0004497) and was half of it in CuCl (whose measured phonon we took from memory), and holes, edges of d or f bands and compounds of Pb, Bi or Po weren't tested."}, "notes": ["Spin–orbit coupling is left out. Where an edge is made of the levels of Sn, other than s levels, it can change that carrier's mass severalfold, and the other values change with the mass.", "Masses are in electron masses, at the polar phonons' energy from each band edge, and α is the Fröhlich coupling. The model leaves out short-range forces, which can trap a carrier whatever its α.", "Here k is in the reciprocal vectors of the cell that is given."], "caution": "Some of these results are doubtful; see the notes after them.", "structure": {"cell": {"a": 8.239, "b": 5.645, "c": 10.618}, "sites": [["Ba", "4c", 0.1676, 0.25, 0.0782], ["Sr", "4c", 0.0168, 0.25, 0.6801], ["Sn", "4c", 0.2336, 0.25, 0.3985]], "relaxed_in": "r²SCAN", "starting_structure": "a calculated one from the Open Quantum Materials Database"}, "values": {"electron_frohlich_coupling": 0.445, "electron_polaron_binding_meV": 6.1, "electron_polaron_mass_m_e": 0.31, "hole_frohlich_coupling": 0.528, "hole_polaron_binding_meV": 7.2, "hole_polaron_mass_m_e": 0.4, "mean_longitudinal_polar_phonon_meV": 14}, "ground_state": {"method": "r²SCAN", "program": "dft", "energy_above_hull_meV_per_atom": 73, "magnetic_order": "none"}, "notes_on_the_results": {"notes": ["ε∞ is 15.84 and ε₀ is 26.8, and 1/ε∞ − 1/ε₀, as a mean over directions, is 0.0258. The longitudinal polar modes that screen most lie between 12 and 16 meV.", "Electrons, at a point near k = (0, 0.37, 0): the conductivity mass is 0.29, and α uses ⟨√m⟩² = 0.29. Summed over the polar modes, α is 0.45, and with a mean phonon of 14 meV the length √(ħ/2mω) is 31.0 Å. The polaron is bound by 6.1 meV, and its mass is 0.31. Another valley at a point near k = (0.12, 0, 0), 0.09 eV further from the gap, is left out.", "Holes, at a point near k = (0, 0.1, 0): the conductivity mass is 0.35, and α uses ⟨√m⟩² = 0.42. Summed over the polar modes, α is 0.53, and with a mean phonon of 14 meV the length √(ħ/2mω) is 25.7 Å. The polaron is bound by 7.2 meV, and its mass is 0.40. With the band's anisotropy, the coupling is taken to add to the polaron's mass as α = 0.66 would in a round band. By direction and band, the masses run from about 0.18 to 1.3 or more, so one mass stands for them only roughly.", "With so narrow a calculated gap, ε∞ and a light band's mass can be far off, and the polarons' values with them.", "The remaining notes are on the crystal's structure and ground state.", "The crystal lies 73 meV per atom above another structure of this formula, one built by analogy with a form of BaCaSn, in space group Pnma too but with its atoms arranged differently.", "In r²SCAN, a gap as narrow as this crystal's is often half the real one, or less."]}, "run_times": {"this_property": ["r²SCAN DFPT Γ-point phonons, permittivity and Born charges with their ground state (12 atoms, 90 k-points, further k-points of its own for the field's response): 82 s on 16 vCPUs (AMD EPYC).", "r²SCAN single point with band energies, 2 runs (12 atoms, 48 k-points, bands at 98 k-points): 18 to 26 s each on 16 vCPUs (Intel Xeon).", "r²SCAN single point with band energies, 3 runs (12 atoms, 48 k-points, bands at 7 k-points): 13 to 18 s each on 4 vCPUs (Intel Xeon), summing to 45 s.", "Together these used 37 vCPU-minutes."]}}